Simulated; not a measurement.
{"formula": "KTlTiO3", "space_group": "C2/c", "property": "effective masses", "method": {"name": "r²SCAN without spin–orbit coupling or phonons, as the bare bands' conductivity masses, averaged over each edge's carriers at 300 K", "program": "The DFT code and BoltzTraP2 26.3.1", "known_error": "In our tests against HSE06 with spin–orbit coupling, r²SCAN's mean masses were 8% off for the electrons of 12 semiconductors and 13% off for the holes of nine, which were mostly too light."}, "notes": ["A carrier's mass is the harmonic mean over directions.", "The distance to the next band is the least at one k-point, among the states within 0.1 eV of the edge.", "Spin–orbit coupling on its heavy atoms can change the masses markedly.", "Coordinates of k are in the reciprocal axes of the conventional cell.", "The remaining notes are on the crystal's structure and ground state.", "In a wide-gap oxide of Ti, V, Nb, Ta, Mo or W, the gap in r²SCAN is typically 0 to 15% below the measured edge of absorption, by our tests.", "With spin–orbit coupling a gap in r²SCAN is usually too narrow, so it needn't be nearer the real one than the gap without."], "values": {"electron_mass_mₑ": 0.87, "electron_masses_by_direction_mₑ": {"along b": 0.54, "at 9° from [101]": 0.75, "along [10−1]": 4.2}, "electron_density_of_states_mass_mₑ": 1.1, "effective_density_of_conduction_states_at_300_K_per_cm3": 2.8e+19, "conduction_bottom_at": "zone-boundary point k = (0, 1, 0)", "distance_to_the_next_conduction_band_eV": 0.09, "hole_mass_mₑ": 1.3, "hole_masses_by_direction_mₑ": {"at 6° from c": 0.55, "at 6° from the normal to the bc plane": 2.7, "along b": 17}, "hole_density_of_states_mass_mₑ": 3.5, "effective_density_of_valence_states_at_300_K_per_cm3": 1.6e+20, "valence_top_at": "near k = (0.57, 0, −0.5)", "distance_to_the_next_valence_band_eV": 0.0}, "structure": {"cell": {"a": 6.392, "b": 12.088, "c": 5.458, "beta": 99.57}, "sites": [["K", "4e", 0, 0.0862, 0.25], ["Tl", "4e", 0, 0.7322, 0.25], ["Ti", "4e", 0, 0.4515, 0.25], ["O", "4e", 0, 0.3037, 0.25], ["O", "8f", 0.1875, 0.4689, 0.9883]], "relaxed_in": "r²SCAN", "starting_structure": "a calculated one from the Alexandria database"}, "ground_state": {"method": "r²SCAN", "program": "dft", "energy_above_hull_meV_per_atom": 57, "magnetic_order": "none"}, "run_times": {"this_property": ["r²SCAN single point with band energies, 2 runs (12 atoms, 45 k-points): 8 s (bands at 1 k-point) and 30 s (bands at 78 k-points) on 4 vCPUs (Intel Xeon).", "r²SCAN single point with band energies, 4 runs (12 atoms, 45 k-points): from 11 s (bands at 320 k-points) to 26 s (bands at 301 k-points) on 16 vCPUs (Intel Xeon), summing to 77 s.", "BoltzTraP2, band interpolation and Boltzmann transport (12 atoms, 4 bands, 597 irreducible k-points): 12 s on 4 vCPUs (Intel Xeon).", "Together these used 24 vCPU-minutes."]}}